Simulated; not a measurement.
{"formula": "LuGaO3", "space_group": "Pnma", "property": "effective masses", "method": {"name": "r²SCAN without spin–orbit coupling or phonons, as the bare bands' conductivity masses, averaged over each edge's carriers at 300 K", "program": "The DFT code and BoltzTraP2 26.3.1", "known_error": "We have no test on bands as narrow as its holes', whose masses depend strongly on the functional, and whose real carriers often hop as small polarons, while in our tests the electrons' masses of 12 semiconductors were 8% off HSE06's."}, "notes": ["A carrier's mass is the harmonic mean over directions.", "The distance to the next band is the least at one k-point, among the states within 0.1 eV of the edge.", "r²SCAN puts lutetium's filled 4f level too high, so it may form the valence top here or mix into it, where a real crystal's doesn't.", "The remaining notes are on the crystal's structure and ground state.", "Another structure of this formula, one from the Materials Project in space group P6_3cm, lies 22 meV per atom below the crystal.", "The gap in r²SCAN is typically 20 to 30% too narrow, by our tests."], "values": {"electron_mass_mₑ": 0.41, "electron_masses_by_direction_mₑ": {"along a": 0.38, "along c": 0.41, "along b": 0.44}, "electron_density_of_states_mass_mₑ": 0.4, "effective_density_of_conduction_states_at_300_K_per_cm3": 6.3e+18, "conduction_bottom_at": "Γ", "distance_to_the_next_conduction_band_eV": 2.15, "hole_mass_mₑ": 7.4, "hole_masses_by_direction_mₑ": {"along b": 4.2, "along a": 9.2, "along c": 17}, "hole_density_of_states_mass_mₑ": 11, "effective_density_of_valence_states_at_300_K_per_cm3": 9.8e+20, "valence_top_at": "Γ", "distance_to_the_next_valence_band_eV": 0.0}, "structure": {"cell": {"a": 5.498, "b": 7.494, "c": 5.176}, "sites": [["Lu", "4c", 0.0712, 0.25, 0.4793], ["Ga", "4a", 0, 0, 0], ["O", "4c", 0.4581, 0.25, 0.6173], ["O", "8d", 0.1938, 0.5594, 0.6911]], "relaxed_in": "r²SCAN", "starting_structure": "a calculated one from the Open Quantum Materials Database"}, "ground_state": {"method": "r²SCAN", "program": "dft", "energy_above_hull_meV_per_atom": 35, "magnetic_order": "none"}, "run_times": {"this_property": ["r²SCAN single point with band energies, 6 runs (20 atoms, 54 k-points): from 8 s (bands at 54 k-points) to 27 s (bands at 250 k-points) on 16 vCPUs (AMD EPYC), summing to 1.7 min.", "r²SCAN single point with band energies (20 atoms, 54 k-points, bands at 1 k-point): 14 s on 4 vCPUs (AMD EPYC).", "BoltzTraP2, band interpolation and Boltzmann transport (20 atoms, 11 bands, 603 irreducible k-points): 24 s on 4 vCPUs (AMD EPYC).", "Together these used 30 vCPU-minutes."]}}